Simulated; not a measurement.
{"material": "GaAs/ZnS₀.₂₅Se₀.₇₅ on GaAs(110)", "family": "junctions between semiconductors of different families", "design": {"substrate": "GaAs", "face": "110", "first": "GaAs", "second": "ZnS0.25Se0.75"}, "junction": "GaAs/ZnS₀.₂₅Se₀.₇₅ on GaAs(110)", "substrate": "GaAs", "face": "110", "method": "VASP. Each layer is strained to the substrate's lattice and relaxed in r²SCAN+rVV10. Its band edges are HSE06's, plus the shift that spin–orbit coupling gives the valence edge in r²SCAN. A superlattice of the two, relaxed in r²SCAN, lines them up. An alloy's conduction edge is the centre of its lowest unfolded valley. Its valence edge comes from the centre of its cell's three top levels, split again by the standard three-band formula, with its parents' calculated splitting under this strain and the cell's own strength of spin–orbit coupling.", "check_against_measurements": {"summary": "Against 14 measured junctions between families, the barrier for holes missed by 0.38 eV on average and by up to 0.75. Ten have germanium or its tin alloy as one side, six of them from one laboratory, and all ten steps came out too large in size. Only two join a III–V to a II–VI, and both came out about 0.2 eV too small. The other two, with silicon and copper chloride, came out 0.6 eV too small, and silicon-rich layers were left out of these rules after that was seen. Ten were measured on (001), where the offset depends on the interface's make-up, and all were calculated on (110). Barriers for electrons missed by 0.34 on average, their changes were no better than predicting none, and the gaps weren't scored.", "properties": {"barrier for holes": {"bar": "missed, with values 0.38 eV off on average against a bar of 0.34, though its error in a change is 0.17 where predicting no change has 0.49", "least_change_taken_as_resolved": "0.65 eV"}}, "failed": {"barrier for electrons": "an error in a change of 0.34 eV, against a bar of 0.17 and 0.33 for predicting no change"}}, "limits": "The atoms are at rest and the interfaces abrupt. Each layer is taken as coherent and uniform, whether or not it could be grown so. This method's gaps are mostly too small, by up to about 0.3 eV in cubic III–V compounds, 0.5 in cubic II–VI ones and 0.9 in ZnO, so it can close a narrow gap that is really open. Real interfaces between families mix and dope each other, which is left out. Against the centre of the top levels in cells of 256 atoms, in r²SCAN without spin–orbit coupling, an alloy's valence edge was mostly within 0.04 eV, but up to 0.12 too low in alloys of very unlike anions, whose highest, partly localised level lay up to 0.18 above it. The small cell also mixes the valleys, so the conduction edge can lie 0.3 eV above the cell's lowest level, and is then uncertain by about 0.1.", "definition": "A barrier is the step in energy that a carrier meets in passing from the first layer into the second, as the mean of the superlattice's two interfaces. For electrons it is the second layer's conduction edge less the first's, and for holes the first layer's valence edge less the second's.", "barriers_eV": {"HSE06": {"electrons": 0.041, "holes": 0.987}, "HSE06 with spin–orbit coupling": {"electrons": 0.041, "holes": 1.022}}, "alignment_as_calculated": "of type I, with both carriers in the first layer, though its smaller barrier is near enough to zero for the method's error to change the type", "first_layer": {"material": "GaAs", "cell": "four atoms", "unstrained_a_by_Vegards_law_A": 5.651, "mean_strain_in_plane_percent": 0.0, "strain_along_growth_axis_percent": -0.0, "mean_tensile_stress_in_plane_GPa": -0.0, "mean_bond_lengths_A": {"Ga–As": 2.447}, "band_gap_eV": {"HSE06": 1.412, "HSE06 with spin–orbit coupling": 1.304}, "HSE06_valleys_above_conduction_edge_eV": {"Γ": [-0.0], "L": [0.35, 0.35, 0.35, 0.35], "Δ": [0.62, 0.62, 0.62], "X": [0.65, 0.65, 0.65]}, "r2SCAN_splitting_of_top_two_valence_bands_eV": 0.0, "structure_before_relaxing": {"cell_A": [[3.996, 0.0, 0.0], [0.0, 5.651, 0.0], [0.0, 0.0, 3.996]], "symbols": ["Ga", "As", "Ga", "As"], "positions_A": [[0.0, 0.0, 0.999], [0.0, 1.413, 2.997], [1.998, 2.826, 2.997], [1.998, 4.238, 0.999]]}, "structure_after_relaxing": {"cell_A": [[3.996, 0.0, 0.0], [0.0, 5.651, 0.0], [0.0, 0.0, 3.996]], "symbols": ["Ga", "As", "Ga", "As"], "positions_A": [[0.0, 0.0, 0.999], [0.0, 1.413, 2.997], [1.998, 2.826, 2.997], [1.998, 4.238, 0.999]]}}, "second_layer": {"material": "ZnS0.25Se0.75", "cell": "one special quasirandom structure of 32 atoms", "unstrained_a_by_Vegards_law_A": 5.578, "mean_strain_in_plane_percent": 1.31, "strain_along_growth_axis_percent": -0.95, "mean_tensile_stress_in_plane_GPa": 1.7, "mean_bond_lengths_A": {"Zn–S": 2.36, "Zn–Se": 2.453}, "band_gap_eV": {"HSE06": 2.441, "HSE06 with spin–orbit coupling": 2.367}, "HSE06_valleys_above_conduction_edge_eV": {"Γ": [0.0], "L": [1.18, 1.18, 1.35, 1.35], "X": [1.38, 1.38, 1.38], "Δ": [1.5, 1.5, 1.5]}, "splitting_of_top_two_valence_bands_from_its_parents_under_this_strain_eV": 0.097, "small_cells_own_highest_level_above_the_valence_edge_eV": 0.022, "structure_before_relaxing": {"cell_A": [[7.992, 0.0, 0.0], [0.0, 11.302, 0.0], [0.0, 0.0, 7.827]], "symbols": ["Zn", "S", "Zn", "S", "Zn", "Se", "Zn", "Se", "Zn", "Se", "Zn", "S", "Zn", "Se", "Zn", "S", "Zn", "Se", "Zn", "Se", "Zn", "Se", "Zn", "Se", "Zn", "Se", "Zn", "Se", "Zn", "Se", "Zn", "Se"], "positions_A": [[0.0, 0.0, 0.978], [0.0, 1.413, 2.935], [1.998, 2.826, 2.935], [1.998, 4.238, 0.978], [0.0, 0.0, 4.892], [0.0, 1.413, 6.849], [1.998, 2.826, 6.849], [1.998, 4.238, 4.892], [0.0, 5.651, 0.978], [0.0, 7.064, 2.935], [1.998, 8.476, 2.935], [1.998, 9.889, 0.978], [0.0, 5.651, 4.892], [0.0, 7.064, 6.849], [1.998, 8.476, 6.849], [1.998, 9.889, 4.892], [3.996, 0.0, 0.978], [3.996, 1.413, 2.935], [5.994, 2.826, 2.935], [5.994, 4.238, 0.978], [3.996, 0.0, 4.892], [3.996, 1.413, 6.849], [5.994, 2.826, 6.849], [5.994, 4.238, 4.892], [3.996, 5.651, 0.978], [3.996, 7.064, 2.935], [5.994, 8.476, 2.935], [5.994, 9.889, 0.978], [3.996, 5.651, 4.892], [3.996, 7.064, 6.849], [5.994, 8.476, 6.849], [5.994, 9.889, 4.892]]}, "structure_after_relaxing": {"cell_A": [[7.992, 0.0, 0.0], [0.0, 11.302, 0.0], [0.0, 0.0, 7.813]], "symbols": ["Zn", "S", "Zn", "S", "Zn", "Se", "Zn", "Se", "Zn", "Se", "Zn", "S", "Zn", "Se", "Zn", "S", "Zn", "Se", "Zn", "Se", "Zn", "Se", "Zn", "Se", "Zn", "Se", "Zn", "Se", "Zn", "Se", "Zn", "Se"], "positions_A": [[0.07, -0.005, 1.037], [0.037, 1.402, 2.921], [1.94, 2.809, 2.869], [1.989, 4.23, 0.991], [0.076, 0.003, 4.82], [0.031, 1.401, 6.843], [1.995, 2.864, 6.901], [1.991, 4.226, 4.872], [0.072, 5.599, 0.978], [0.03, 7.092, 2.917], [1.993, 8.575, 2.93], [1.984, 9.912, 0.985], [0.012, 5.653, 4.884], [0.031, 7.091, 6.851], [1.985, 8.584, 6.837], [1.984, 9.911, 4.875], [3.924, -0.061, 0.982], [3.972, 1.412, 2.923], [6.066, 2.728, 2.924], [6.002, 4.235, 0.989], [3.918, -0.051, 4.877], [3.965, 1.404, 6.844], [5.997, 2.781, 6.841], [6.002, 4.228, 4.87], [3.923, 5.591, 0.986], [3.961, 7.096, 2.917], [5.992, 8.457, 2.92], [6.004, 9.93, 0.984], [3.985, 5.646, 4.876], [3.963, 7.094, 6.85], [6.002, 8.468, 6.846], [6.005, 9.924, 4.875]]}}, "superlattice_before_relaxing": {"cell_A": [[7.992, 0.0, 0.0], [0.0, 11.302, 0.0], [0.0, 0.0, 31.61]], "symbols": ["Ga", "As", "Ga", "As", "Ga", "As", "Ga", "As", "Ga", "As", "Ga", "As", "Ga", "As", "Ga", "As", "Ga", "As", "Ga", "As", "Ga", "As", "Ga", "As", "Ga", "As", "Ga", "As", "Ga", "As", "Ga", "As", "Ga", "As", "Ga", "As", "Ga", "As", "Ga", "As", "Ga", "As", "Ga", "As", "Ga", "As", "Ga", "As", "Ga", "As", "Ga", "As", "Ga", "As", "Ga", "As", "Ga", "As", "Ga", "As", "Ga", "As", "Ga", "As", "Zn", "S", "Zn", "S", "Zn", "Se", "Zn", "Se", "Zn", "Se", "Zn", "S", "Zn", "Se", "Zn", "S", "Zn", "Se", "Zn", "Se", "Zn", "Se", "Zn", "Se", "Zn", "Se", "Zn", "Se", "Zn", "Se", "Zn", "Se", "Zn", "S", "Zn", "S", "Zn", "Se", "Zn", "Se", "Zn", "Se", "Zn", "S", "Zn", "Se", "Zn", "S", "Zn", "Se", "Zn", "Se", "Zn", "Se", "Zn", "Se", "Zn", "Se", "Zn", "Se", "Zn", "Se", "Zn", "Se"], "positions_A": [[0.0, 0.0, 0.999], [0.0, 1.413, 2.997], [1.998, 2.826, 2.997], [1.998, 4.238, 0.999], [0.0, 0.0, 4.995], [0.0, 1.413, 6.993], [1.998, 2.826, 6.993], [1.998, 4.238, 4.995], [0.0, 0.0, 8.991], [0.0, 1.413, 10.989], [1.998, 2.826, 10.989], [1.998, 4.238, 8.991], [0.0, 0.0, 12.987], [0.0, 1.413, 14.984], [1.998, 2.826, 14.984], [1.998, 4.238, 12.987], [0.0, 5.651, 0.999], [0.0, 7.064, 2.997], [1.998, 8.476, 2.997], [1.998, 9.889, 0.999], [0.0, 5.651, 4.995], [0.0, 7.064, 6.993], [1.998, 8.476, 6.993], [1.998, 9.889, 4.995], [0.0, 5.651, 8.991], [0.0, 7.064, 10.989], [1.998, 8.476, 10.989], [1.998, 9.889, 8.991], [0.0, 5.651, 12.987], [0.0, 7.064, 14.984], [1.998, 8.476, 14.984], [1.998, 9.889, 12.987], [3.996, 0.0, 0.999], [3.996, 1.413, 2.997], [5.994, 2.826, 2.997], [5.994, 4.238, 0.999], [3.996, 0.0, 4.995], [3.996, 1.413, 6.993], [5.994, 2.826, 6.993], [5.994, 4.238, 4.995], [3.996, 0.0, 8.991], [3.996, 1.413, 10.989], [5.994, 2.826, 10.989], [5.994, 4.238, 8.991], [3.996, 0.0, 12.987], [3.996, 1.413, 14.984], [5.994, 2.826, 14.984], [5.994, 4.238, 12.987], [3.996, 5.651, 0.999], [3.996, 7.064, 2.997], [5.994, 8.476, 2.997], [5.994, 9.889, 0.999], [3.996, 5.651, 4.995], [3.996, 7.064, 6.993], [5.994, 8.476, 6.993], [5.994, 9.889, 4.995], [3.996, 5.651, 8.991], [3.996, 7.064, 10.989], [5.994, 8.476, 10.989], [5.994, 9.889, 8.991], [3.996, 5.651, 12.987], [3.996, 7.064, 14.984], [5.994, 8.476, 14.984], [5.994, 9.889, 12.987], [0.07, 11.297, 17.02], [0.037, 1.402, 18.904], [1.94, 2.809, 18.852], [1.989, 4.23, 16.975], [0.076, 0.003, 20.804], [0.031, 1.401, 22.826], [1.995, 2.864, 22.885], [1.991, 4.226, 20.855], [0.072, 5.599, 16.961], [0.03, 7.092, 18.901], [1.993, 8.575, 18.914], [1.984, 9.912, 16.968], [0.012, 5.653, 20.867], [0.031, 7.091, 22.834], [1.985, 8.584, 22.82], [1.984, 9.911, 20.858], [3.924, 11.241, 16.966], [3.972, 1.412, 18.906], [6.066, 2.728, 18.907], [6.002, 4.235, 16.973], [3.918, 11.251, 20.861], [3.965, 1.404, 22.827], [5.997, 2.781, 22.824], [6.002, 4.228, 20.853], [3.923, 5.591, 16.97], [3.961, 7.096, 18.9], [5.992, 8.457, 18.903], [6.004, 9.93, 16.967], [3.985, 5.646, 20.859], [3.963, 7.094, 22.834], [6.002, 8.468, 22.829], [6.005, 9.924, 20.858], [0.07, 11.297, 24.834], [0.037, 1.402, 26.718], [1.94, 2.809, 26.666], [1.989, 4.23, 24.788], [0.076, 0.003, 28.617], [0.031, 1.401, 30.64], [1.995, 2.864, 30.698], [1.991, 4.226, 28.669], [0.072, 5.599, 24.775], [0.03, 7.092, 26.714], [1.993, 8.575, 26.727], [1.984, 9.912, 24.782], [0.012, 5.653, 28.681], [0.031, 7.091, 30.648], [1.985, 8.584, 30.634], [1.984, 9.911, 28.672], [3.924, 11.241, 24.779], [3.972, 1.412, 26.72], [6.066, 2.728, 26.721], [6.002, 4.235, 24.786], [3.918, 11.251, 28.674], [3.965, 1.404, 30.641], [5.997, 2.781, 30.638], [6.002, 4.228, 28.667], [3.923, 5.591, 24.783], [3.961, 7.096, 26.714], [5.992, 8.457, 26.717], [6.004, 9.93, 24.781], [3.985, 5.646, 28.672], [3.963, 7.094, 30.647], [6.002, 8.468, 30.643], [6.005, 9.924, 28.672]]}, "superlattice_after_relaxing": {"cell_A": [[7.992, 0.0, 0.0], [0.0, 11.302, 0.0], [0.0, 0.0, 31.61]], "symbols": ["Ga", "As", "Ga", "As", "Ga", "As", "Ga", "As", "Ga", "As", "Ga", "As", "Ga", "As", "Ga", "As", "Ga", "As", "Ga", "As", "Ga", "As", "Ga", "As", "Ga", "As", "Ga", "As", "Ga", "As", "Ga", "As", "Ga", "As", "Ga", "As", "Ga", "As", "Ga", "As", "Ga", "As", "Ga", "As", "Ga", "As", "Ga", "As", "Ga", "As", "Ga", "As", "Ga", "As", "Ga", "As", "Ga", "As", "Ga", "As", "Ga", "As", "Ga", "As", "Zn", "S", "Zn", "S", "Zn", "Se", "Zn", "Se", "Zn", "Se", "Zn", "S", "Zn", "Se", "Zn", "S", "Zn", "Se", "Zn", "Se", "Zn", "Se", "Zn", "Se", "Zn", "Se", "Zn", "Se", "Zn", "Se", "Zn", "Se", "Zn", "S", "Zn", "S", "Zn", "Se", "Zn", "Se", "Zn", "Se", "Zn", "S", "Zn", "Se", "Zn", "S", "Zn", "Se", "Zn", "Se", "Zn", "Se", "Zn", "Se", "Zn", "Se", "Zn", "Se", "Zn", "Se", "Zn", "Se"], "positions_A": [[0.001, -0.002, 1.087], [-0.002, 1.503, 3.008], [1.998, 2.915, 3.02], [1.999, 4.28, 1.004], [-0.0, 0.08, 5.005], [0.0, 1.491, 7.005], [1.997, 2.904, 7.017], [1.997, 4.316, 5.023], [-0.001, 0.08, 9.003], [-0.004, 1.49, 11.002], [1.997, 2.9, 11.012], [1.996, 4.316, 9.014], [0.002, 0.086, 13.006], [0.016, 1.448, 15.025], [1.996, 2.856, 14.941], [1.998, 4.332, 13.001], [0.001, 5.659, 1.09], [-0.002, 7.149, 3.018], [1.997, 8.559, 3.002], [1.999, 9.923, 0.98], [0.0, 5.729, 5.011], [0.0, 7.145, 7.004], [1.997, 8.558, 7.011], [1.997, 9.966, 5.008], [-0.0, 5.729, 8.997], [-0.004, 7.145, 10.988], [1.997, 8.553, 11.014], [1.997, 9.969, 9.014], [0.002, 5.745, 12.988], [0.016, 7.094, 15.012], [1.996, 8.509, 14.97], [1.999, 9.975, 13.015], [3.994, 0.001, 1.1], [3.996, 1.503, 3.018], [5.993, 2.921, 3.014], [5.992, 4.279, 0.991], [3.994, 0.079, 5.009], [3.994, 1.491, 7.004], [5.993, 2.901, 7.013], [5.993, 4.317, 5.02], [3.994, 0.078, 8.997], [3.998, 1.492, 10.989], [5.993, 2.91, 11.007], [5.993, 4.318, 9.006], [3.993, 0.091, 12.988], [3.979, 1.448, 15.005], [5.995, 2.809, 14.924], [5.992, 4.326, 13.006], [3.994, 5.668, 1.08], [3.997, 7.15, 3.015], [5.994, 8.565, 3.025], [5.992, 9.923, 1.009], [3.994, 5.729, 5.009], [3.994, 7.145, 7.004], [5.993, 8.555, 7.015], [5.993, 9.969, 5.023], [3.994, 5.728, 8.999], [3.998, 7.145, 10.991], [5.993, 8.561, 11.003], [5.993, 9.971, 9.007], [3.992, 5.749, 12.995], [3.979, 7.092, 15.028], [5.995, 8.458, 14.929], [5.992, 9.969, 13.006], [0.077, 11.294, 16.952], [0.038, 1.322, 18.906], [1.942, 2.725, 18.832], [1.987, 4.161, 16.945], [0.076, -0.071, 20.801], [0.028, 1.33, 22.817], [1.995, 2.788, 22.857], [1.991, 4.153, 20.828], [0.078, 5.585, 16.893], [0.031, 7.017, 18.893], [1.994, 8.496, 18.909], [1.987, 9.854, 16.965], [0.013, 5.582, 20.857], [0.033, 7.017, 22.826], [1.989, 8.507, 22.802], [1.985, 9.841, 20.846], [3.918, 11.238, 16.884], [3.972, 1.329, 18.897], [6.068, 2.64, 18.899], [6.004, 4.183, 16.977], [3.919, 11.179, 20.853], [3.967, 1.331, 22.819], [5.997, 2.713, 22.804], [6.003, 4.157, 20.831], [3.917, 5.568, 16.907], [3.959, 7.016, 18.896], [5.99, 8.374, 18.886], [6.004, 9.877, 16.95], [3.984, 5.572, 20.852], [3.965, 7.018, 22.826], [6.003, 8.394, 22.806], [6.004, 9.849, 20.835], [0.068, 11.218, 24.816], [0.037, 1.325, 26.701], [1.941, 2.73, 26.638], [1.99, 4.154, 24.761], [0.07, -0.08, 28.596], [0.008, 1.35, 30.612], [1.995, 2.817, 30.702], [1.988, 4.138, 28.636], [0.072, 5.525, 24.767], [0.032, 7.012, 26.714], [1.994, 8.495, 26.694], [1.986, 9.839, 24.757], [0.006, 5.561, 28.677], [0.012, 7.039, 30.633], [1.991, 8.542, 30.606], [1.985, 9.84, 28.621], [3.927, 11.168, 24.771], [3.972, 1.334, 26.717], [6.068, 2.649, 26.699], [6.003, 4.16, 24.769], [3.927, 11.165, 28.67], [3.989, 1.352, 30.636], [5.998, 2.805, 30.692], [6.004, 4.142, 28.642], [3.924, 5.516, 24.773], [3.96, 7.012, 26.712], [5.991, 8.375, 26.701], [6.005, 9.847, 24.764], [3.989, 5.545, 28.664], [3.985, 7.042, 30.616], [6.0, 8.482, 30.689], [6.008, 9.844, 28.649]]}, "run_times": ["r²SCAN+rVV10 relaxation of a strained layer in VASP, 2 runs (4 to 32 atoms): 31 to 2,936 s each on 16 vCPUs (AMD EPYC).", "r²SCAN and HSE06 levels of a strained layer in VASP, 2 runs (4 to 32 atoms): 118 to 2,087 s each on 16 vCPUs (AMD EPYC).", "r²SCAN levels of a strained layer, without and with spin–orbit coupling, in VASP, 2 runs (4 to 32 atoms): 30 to 962 s each on 16 vCPUs (AMD EPYC).", "r²SCAN relaxation of the superlattice in VASP (128 atoms): 3,040 s on 60 vCPUs (AMD EPYC)."]}